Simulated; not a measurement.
{"formula": "Si2SeS3", "space_group": "Cm", "property": "Seebeck coefficient against doping and temperature", "of": {"carriers": "electrons"}, "method": {"name": "Boltzmann equation at a constant relaxation time, on HSE06's bands with spin–orbit coupling, as our own script fitted them to its levels and r²SCAN's", "program": "The DFT code and BoltzTraP2 26.3.1"}, "notes": ["BoltzTraP2 interpolated the bands from 355 k-points that symmetry leaves distinct, and misses further points near the edges by about 1 meV.", "Each mass is that of one parabolic band with as many electrons and the same conductivity or Seebeck coefficient.", "The values without an axis are for grains of all orientations side by side. In so low a symmetry the axes are the conductivity's principal ones, which are found anew at each doping and temperature.", "While one sign of carrier conducts, the coefficient depends on how the relaxation time changes with energy, and not on its length. The second set of values has scattering in proportion to the density of states, which in doped crystals missed measurements by more, nearly always falling short, and sometimes had the wrong sign.", "The highest power factor is sought among the dopings of 10¹⁷ to 10²¹ per cm³ that give the coefficient the carriers' own sign, and leave the Fermi level within 0.5 eV of the gap.", "Doping only moves the Fermi level in the static crystal's bands, which is crude at 10²¹ per cm³. Phonon drag and polarons are left out, and whether the crystal can be so doped or so heated isn't calculated.", "The remaining notes are on the crystal's structure and ground state.", "The gap in r²SCAN+rVV10 is typically 20 to 30% too narrow, by our tests."], "caution": "Some of these results are doubtful; see the notes after them.", "structure": {"cell": {"a": 11.173, "b": 5.597, "c": 5.618, "beta": 119.97}, "sites": [["Si", "4b", 0, 0.2472, 0], ["Se", "2a", 0.3722, 0, 0.6461], ["S", "2a", 0.1181, 0, 0.9115], ["S", "2a", 0.6164, 0, 0.3186], ["S", "2a", 0.8865, 0, 0.1012]], "relaxed_in": "r²SCAN+rVV10", "starting_structure": "a calculated one from the Open Quantum Materials Database"}, "values": {"net_doping_per_cm3": [1e+18, 1e+19, 1e+20, 1e+21], "seebeck_coefficient_microvolt_per_K": {"300 K": [-536, -338, -152, -38], "600 K": [-618, -420, -226, -74], "900 K": [-668, -470, -275, -107]}, "seebeck_coefficient_with_scattering_by_density_of_states_microvolt_per_K": {"300 K": [-493, -299, -124, -17], "600 K": [-579, -381, -190, -33], "900 K": [-622, -424, -229, -52]}, "seebeck_coefficient_by_axis_microvolt_per_K": {"best conducting": {"300 K": [-536, -338, -150, -34], "600 K": [-614, -416, -222, -69], "900 K": [-662, -464, -269, -101]}, "second": {"300 K": [-535, -338, -149, -31], "600 K": [-611, -413, -219, -62], "900 K": [-657, -459, -263, -91]}, "third": {"300 K": [-537, -341, -161, -51], "600 K": [-639, -441, -250, -97], "900 K": [-699, -501, -306, -134]}}, "conductivity_over_relaxation_time_1e18_per_ohm_m_s": {"300 K": [0.032, 0.32, 3.1, 29], "600 K": [0.031, 0.31, 3.0, 28], "900 K": [0.029, 0.29, 2.9, 26]}, "conductivity_over_relaxation_time_by_axis_1e18_per_ohm_m_s": {"best conducting": {"300 K": [0.046, 0.46, 4.5, 38], "600 K": [0.043, 0.43, 4.3, 36], "900 K": [0.04, 0.4, 4.0, 34]}, "second": {"300 K": [0.034, 0.34, 3.3, 26], "600 K": [0.032, 0.32, 3.1, 25], "900 K": [0.029, 0.29, 2.9, 23]}, "third": {"300 K": [0.016, 0.16, 1.6, 22], "600 K": [0.017, 0.17, 1.8, 22], "900 K": [0.019, 0.19, 1.9, 22]}}, "fermi_level_above_the_conduction_band_bottom_eV": {"300 K": [-0.1, -0.04, 0.04, 0.27], "600 K": [-0.25, -0.13, 0.01, 0.25], "900 K": [-0.42, -0.24, -0.05, 0.23]}, "conductivity_mass_in_electron_masses": {"300 K": [0.88, 0.88, 0.9, 0.99], "600 K": [0.91, 0.92, 0.93, 1.0], "900 K": [0.96, 0.96, 0.97, 1.1]}, "seebeck_mass_in_electron_masses": {"300 K": [1.4, 1.4, 1.3, 1.3], "600 K": [1.3, 1.3, 1.3, 1.3], "900 K": [1.3, 1.3, 1.3, 1.3]}, "highest_power_factor_over_relaxation_time_1e10_W_per_m_K2_s": {"300 K": 7.2, "600 K": 18, "900 K": 32}, "doping_at_that_power_factor_per_cm3": {"300 K": 1e+20, "600 K": 3e+20, "900 K": 5e+20}, "seebeck_coefficient_at_that_power_factor_microvolt_per_K": {"300 K": -149, "600 K": -142, "900 K": -145}, "gap_of_these_bands_eV": 3.48}, "ground_state": {"method": "r²SCAN+rVV10", "program": "dft", "energy_above_hull_meV_per_atom": 13, "magnetic_order": "none"}, "notes_on_the_results": {"notes": ["The bands are r²SCAN's, corrected by a fit to HSE06's own levels at 61 k-points. Near the edges the fit misses a point that is left out of it by about 2 meV, on average.", "The bands have a gap of 3.48 eV, against a gap of 2.82 eV in r²SCAN with spin–orbit coupling.", "Within 0.3 eV of their bottom, the conduction bands have minima at a point near k = (1, 0.14, 0) (2 valleys). Here k is in the reciprocal axes of the conventional cell. Valleys with a barrier of under 15 meV between them count as one."], "on_the_method": {"known_error": "In our only tests with gaps over 1 eV in r²SCAN, on three oxides and TiCoSb, whose gaps reach 2.2 eV, it fell short of all 14 measured coefficients, typically by a third."}}, "run_times": {"this_property": ["r²SCAN single point, 2 runs (6 atoms): 8 s (4×4×4 k-mesh) and 14 s (245 k-points) on 4 vCPUs (AMD EPYC).", "r²SCAN single point with band energies, 3 runs (6 atoms, 4×4×4 k-mesh): from 8 s (bands at 10 k-points) to 18 s (bands at 132 k-points) on 4 vCPUs (AMD EPYC), summing to 36 s.", "r²SCAN+SOC single point with band energies, 4 runs (6 atoms, 4×4×4 k-mesh): from 12 s (bands at 70 k-points) to 31 s (bands at 224 k-points) on 16 vCPUs (AMD EPYC), summing to 69 s.", "r²SCAN+SOC single point with band energies, 2 runs (6 atoms, 4×4×4 k-mesh): 15 s (bands at 8 k-points) and 27 s (bands at 13 k-points) on 4 vCPUs (AMD EPYC).", "Gaussian-process model of a hybrid's correction to the bands, 3 runs: 1 to 2 s each on 4 vCPUs (Intel Xeon), summing to 4 s.", "HSE06+SOC single point with band energies, 2 runs (6 atoms, 32 k-points, light settings): 81 s (bands at 20 k-points) and 1.8 min (bands at 28 k-points) on 16 vCPUs (AMD EPYC).", "BoltzTraP2, band interpolation and Boltzmann transport (6 atoms, 10 bands, 355 irreducible k-points): 6 s on 4 vCPUs (Intel Xeon).", "BoltzTraP2, band interpolation and search for valleys (6 atoms, 10 bands, 355 irreducible k-points): 3 s on 4 vCPUs (Intel Xeon).", "Together these used 76 vCPU-minutes."]}}